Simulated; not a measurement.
{"material": "Pmmn Cu₃Al(100) on P-3m1 Co₂AlSi₂(0001)", "family": "joints between two conductors", "design": {"substrate": "Co2AlSi2", "film": "Cu3Al", "fit": 1}, "method": "One abrupt interface between two stoichiometric slabs in vacuum, at 0 K, with the film strained to the substrate. Indices are on the axes of each space group's standard setting. Each crystal was relaxed beforehand in r²SCAN+rVV10 in VASP. The learned potential PET-MAD ranked its faces and endings, and with D3 chose the arrangement, and but for magnetic metals and some other magnets set the film's thinning and inner displacements and each slab's far face, which DFT holds as they are. r²SCAN+rVV10 in our DFT code (PAW, 480 eV, dipole correction) relaxed up to 6 Å on each side of the interface, and the same atoms of each slab alone, for up to three pairs of endings. The values are those of the pair with the highest work of separation less the cost of its two cuts, which is the potential's less what the bare slabs gain in DFT.", "check_against_measurements": {"summary": "The works were compared with published values for 30 pairs. The 6 pairs of solid elements, whose values rest on estimated surface energies, were 0.27 J/m² off (root mean square), but the 24 of a metal on a carbide, nitride or boride, mostly measured as liquid drops and then raised by 28% (the median by which the solid metals' calculated surface energies exceed their liquids' measured surface tensions), were 1.3 J/m² too high on average, and their differences hardly beat predicting none (1.15 against 1.26 J/m²). The work functions of 41 faces, nearly all of elements, were 0.31 eV off, and 0.11 eV too low on average. Works between other compounds, and the distance, are unchecked. About a fifth of the library was added after this comparison: most of its magnets, ordered alloys and semimetals, every crystal of over 24 atoms, and those with Pr, Nd or a noble gas.", "properties": {"work of separation": {"bar": "missed, with an error in a change of 1.18 J/m², against a bar of 0.45 and 1.44 for predicting no change", "least_change_taken_as_resolved": "1.45 J/m²"}, "contact potential": {"bar": "missed, with an error in a change of 0.41 eV, against a bar of 0.30 and 0.82 for predicting no change", "least_change_taken_as_resolved": "0.45 eV"}}}, "warnings": ["Nothing tests how far the two crystals would react in time, or whether this interface could be grown. Other faces, endings or oxygen contents can give very different values."], "substrate": {"formula": "Co2AlSi2", "space_group": "P-3m1", "lattice_lengths_A": [3.884, 3.884, 4.58], "face": "(0001)", "cells_in_the_ending": 1, "outer_planes_before_relaxing": "Si, Co at 0.9 Å, Al at 1.6 Å, Co at 2.3 Å", "on_the_relaxed_bare_face": "each element's outermost atom lies at a depth of 0.0 Å for Si, 0.8 Å for Co and 1.4 Å for Al", "bare_work_function_eV": 5.1}, "film": {"formula": "Cu3Al", "space_group": "Pmmn", "lattice_lengths_A": [4.175, 5.096, 4.498], "face": "(100)", "cells_in_the_ending": 1, "outer_planes_before_relaxing": "Cu₃Al, Cu₃Al at 2.1 Å", "on_the_relaxed_bare_face": "each element's outermost atom lies at a depth of 0.0 Å for Al and 0.1 Å for Cu", "note": "The lattice lengths are the unstrained crystal's, and the bare levels the strained film's.", "bare_work_function_eV": 4.94}, "fit": "4 cells of Cu₃Al(100) on 7 of Co₂AlSi₂(0001), with [012] along [5-4-10], in 91.4 Å² and 201 atoms; the film is strained by +0.8% and −1.1% in the plane and +0.2% along its normal", "values": {"work_of_separation_J_per_m2": 2.75, "shortest_distance_across_A": 2.2, "contact_potential_eV": -0.16}, "standard_errors": {}, "definitions": {"work_of_separation_J_per_m2": "The energy to part the interface into two relaxed slabs, with the film still strained.", "shortest_distance_across_A": "The shortest distance between an atom of the substrate and one of the film.", "contact_potential_eV": "The film's work function less the substrate's, on the bare faces that join."}, "search": ["the learned potential PET-MAD, with D3's dispersion, relaxed 32 placings, and has a work of separation of 3.30 J/m² for this one", "Co₂AlSi₂ ends, before relaxing and in one cell of its face, in Si, Co at 0.9 Å, Al at 1.6 Å, Co at 2.3 Å", "Cu₃Al ends, before relaxing and in one cell of its face, in Cu₃Al, Cu₃Al at 2.1 Å"], "other_endings": [], "bonding": "shortest distance across 2.20 Å (Cu–Si, the film's atom first); contacts within 1.17 times their covalent radii and 0.7 Å of both atoms' shortest: Cu–Si 15.3 per nm² at 2.20–2.81 Å, Al–Si 4.4 per nm² at 2.54–2.64 Å, Al–Co 3.3 per nm² at 2.59–2.67 Å, Cu–Co 8.7 per nm² at 2.61–2.94 Å", "structure": {"cell_A": [[-1.942, 10.091, 0.0], [-7.768, -6.727, 0.0], [0.0, 0.0, 38.4]], "symbols": "Si Co Al Co Si Si Co Al Co Si Si Co Al Co Si Si Co Al Co Si Si Co Al Co Si Si Co Al Co Si Si Co Al Co Si Si Co Al Co Si Si Co Al Co Si Si Co Al Co Si Si Co Al Co Si Si Co Al Co Si Si Co Al Co Si Si Co Al Co Si Si Co Al Co Si Si Co Al Co Si Si Co Al Co Si Si Co Al Co Si Si Co Al Co Si Si Co Al Co Si Si Co Al Co Si Cu Cu Cu Al Cu Cu Cu Al Cu Cu Cu Al Cu Cu Cu Al Cu Cu Cu Al Cu Cu Cu Al Cu Cu Cu Al Cu Cu Cu Al Cu Cu Cu Al Cu Cu Cu Al Cu Cu Cu Al Cu Cu Cu Al Cu Cu Cu Al Cu Cu Cu Al Cu Cu Cu Al Cu Cu Cu Al Cu Cu Cu Al Cu Cu Cu Al Cu Cu Cu Al Cu Cu Cu Al Cu Cu Cu Al Cu Cu Cu Al Cu Cu Cu Al Cu Cu Cu Al", "substrate_atoms": 105, "positions_from_the_learned_potential_A": [[-5.83, -1.12, 6.97], [-3.88, -2.24, 7.71], [-5.83, -3.36, 8.38], [-5.83, -1.12, 9.25], [-3.88, -2.24, 10.05], [-5.83, -1.12, 11.48], [-3.88, -2.24, 12.32], [-5.83, -3.36, 13.06], [-5.83, -1.12, 13.8], [-3.89, -2.24, 14.63], [-5.85, -1.12, 16.04], [-3.88, -2.26, 16.86], [-5.81, -3.37, 17.57], [-5.81, -1.1, 18.39], [-3.94, -2.27, 19.08], [-7.77, 2.25, 6.97], [-5.82, 1.13, 7.71], [-7.77, 0.01, 8.38], [-7.77, 2.25, 9.25], [-5.83, 1.13, 10.05], [-7.77, 2.24, 11.48], [-5.83, 1.12, 12.32], [-7.77, -0.0, 13.06], [-7.77, 2.24, 13.8], [-5.84, 1.12, 14.63], [-7.78, 2.23, 16.07], [-5.87, 1.12, 16.86], [-7.77, 0.01, 17.72], [-7.77, 2.25, 18.55], [-5.69, 1.16, 19.08], [-3.88, 2.25, 6.97], [-1.94, 1.13, 7.71], [-3.88, 0.01, 8.38], [-3.88, 2.25, 9.25], [-1.94, 1.13, 10.05], [-3.88, 2.24, 11.48], [-1.94, 1.12, 12.32], [-3.88, -0.0, 13.06], [-3.88, 2.24, 13.8], [-1.94, 1.11, 14.62], [-3.88, 2.26, 15.99], [-1.92, 1.11, 16.84], [-3.89, -0.0, 17.51], [-3.87, 2.26, 18.22], [-2.04, 1.19, 19.07], [-5.83, 5.61, 6.97], [-3.88, 4.49, 7.71], [-5.83, 3.37, 8.38], [-5.83, 5.61, 9.25], [-3.88, 4.49, 10.05], [-5.83, 5.61, 11.48], [-3.88, 4.48, 12.32], [-5.83, 3.36, 13.06], [-5.83, 5.61, 13.8], [-3.88, 4.5, 14.63], [-5.81, 5.61, 16.06], [-3.88, 4.52, 16.87], [-5.84, 3.37, 17.6], [-5.82, 5.58, 18.48], [-3.84, 4.39, 19.1], [-7.77, -4.48, 6.97], [-7.77, 4.49, 7.71], [-7.77, -6.72, 8.38], [-7.77, -4.48, 9.25], [-7.77, 4.49, 10.05], [-7.77, -4.48, 11.48], [-7.77, 4.48, 12.32], [0.0, 0.0, 13.06], [-7.77, -4.48, 13.8], [-7.76, 4.48, 14.63], [-7.77, -4.49, 16.03], [-7.76, 4.47, 16.88], [-1.95, 10.07, 17.61], [-7.78, -4.51, 18.34], [-7.81, 4.51, 19.1], [-1.94, 5.61, 6.97], [-7.77, -2.24, 7.71], [-1.94, 3.37, 8.38], [-1.94, 5.61, 9.25], [-7.77, -2.24, 10.05], [-1.94, 5.61, 11.48], [-7.77, -2.24, 12.32], [-1.94, 3.36, 13.06], [-1.94, 5.61, 13.8], [-7.77, -2.24, 14.63], [-1.94, 5.63, 16.07], [-7.77, -2.22, 16.88], [-1.92, 3.38, 17.56], [-1.91, 5.59, 18.53], [-7.66, -2.33, 19.1], [-1.94, -1.12, 6.97], [-1.94, 7.85, 7.71], [-3.88, 6.73, 8.38], [-1.94, -1.12, 9.25], [-1.94, 7.85, 10.05], [-1.94, -1.12, 11.48], [-1.94, 7.85, 12.32], [-3.88, 6.73, 13.06], [-1.94, -1.12, 13.8], [-1.94, 7.85, 14.65], [-1.93, -1.14, 16.05], [-1.93, 7.83, 16.92], [-3.88, 6.72, 17.68], [-2.0, -1.1, 18.39], [-2.03, 7.91, 19.15], [-0.82, 3.85, 31.34], [-7.13, 1.32, 31.34], [-1.31, 6.37, 31.34], [-6.65, -1.2, 31.43], [-8.59, 1.04, 29.26], [-6.16, 0.19, 29.27], [-8.1, -1.48, 29.27], [-2.76, 6.08, 29.28], [-0.82, 3.84, 27.2], [-7.13, 1.32, 27.2], [-1.31, 6.36, 27.19], [-6.65, -1.2, 27.19], [-8.58, 1.03, 25.12], [-6.16, 0.2, 25.12], [-8.11, -1.49, 25.12], [-2.76, 6.08, 25.12], [-0.84, 3.79, 23.0], [-7.13, 1.32, 23.05], [-1.31, 6.37, 23.07], [-6.65, -1.2, 23.08], [-8.49, 1.04, 21.0], [-6.13, 0.13, 21.04], [-8.15, -1.45, 21.08], [-2.74, 6.09, 20.91], [-7.62, 3.85, 31.34], [-4.22, -2.04, 31.34], [-6.16, -3.72, 31.34], [-5.68, 5.53, 31.43], [-5.68, -2.33, 29.26], [-5.19, 6.91, 29.27], [-7.12, 5.25, 29.27], [-7.61, -4.02, 29.28], [-7.62, 3.84, 27.2], [-4.21, -2.05, 27.2], [-6.16, -3.73, 27.19], [-5.68, 5.53, 27.19], [-5.67, -2.34, 25.12], [-5.19, 6.94, 25.13], [-7.15, 5.24, 25.13], [-7.61, -4.01, 25.12], [-7.61, 3.83, 23.01], [-4.25, -2.02, 23.0], [-6.16, -3.69, 23.0], [-5.68, 5.55, 23.16], [-5.7, -2.28, 20.79], [-5.17, 6.89, 21.03], [-7.04, 5.32, 21.05], [-7.57, -4.14, 20.88], [-3.73, 7.21, 31.34], [-0.33, 1.32, 31.34], [-2.28, -0.35, 31.34], [-1.79, 8.89, 31.43], [-1.79, 1.04, 29.26], [-9.08, 3.55, 29.27], [-3.24, 8.61, 29.27], [-3.73, -0.65, 29.28], [-3.73, 7.21, 27.2], [-0.33, 1.32, 27.2], [-2.28, -0.37, 27.19], [-1.8, 8.89, 27.19], [-1.79, 1.04, 25.12], [-9.07, 3.55, 25.12], [-3.24, 8.6, 25.13], [-3.74, -0.65, 25.12], [-3.73, 7.19, 23.03], [-0.26, 1.31, 23.08], [-2.28, -0.41, 23.11], [-1.81, 8.9, 23.03], [-1.76, 1.04, 21.24], [-9.1, 3.46, 20.8], [-3.31, 8.62, 20.95], [-3.68, -0.56, 20.93], [-4.7, 0.48, 31.34], [-3.25, 4.69, 31.34], [-5.19, 3.01, 31.34], [-2.76, 2.16, 31.43], [-4.71, 4.4, 29.26], [-2.28, 3.55, 29.27], [-4.21, 1.88, 29.27], [-6.64, 2.71, 29.28], [-4.7, 0.48, 27.2], [-3.24, 4.68, 27.2], [-5.19, 3.0, 27.19], [-2.77, 2.16, 27.19], [-4.69, 4.39, 25.13], [-2.27, 3.56, 25.13], [-4.23, 1.88, 25.12], [-6.64, 2.72, 25.11], [-4.67, 0.5, 23.02], [-3.21, 4.7, 23.05], [-5.2, 2.98, 23.02], [-2.81, 2.21, 23.08], [-4.76, 4.45, 21.13], [-2.27, 3.6, 20.82], [-4.17, 1.97, 20.78], [-6.66, 2.73, 20.89]], "relaxed_positions_A": [[-5.83, -1.12, 6.97], [-3.88, -2.24, 7.71], [-5.83, -3.36, 8.38], [-5.83, -1.12, 9.25], [-3.88, -2.24, 10.05], [-5.83, -1.12, 11.48], [-3.88, -2.24, 12.32], [-5.83, -3.36, 13.06], [-5.83, -1.12, 13.8], [-3.88, -2.25, 14.64], [-5.85, -1.12, 16.05], [-3.89, -2.26, 16.88], [-5.83, -3.37, 17.6], [-5.81, -1.1, 18.42], [-3.94, -2.25, 19.11], [-7.77, 2.25, 6.97], [-5.82, 1.13, 7.71], [-7.77, 0.01, 8.38], [-7.77, 2.25, 9.25], [-5.83, 1.13, 10.05], [-7.77, 2.24, 11.48], [-5.83, 1.12, 12.32], [-7.77, 0.0, 13.06], [-7.77, 2.24, 13.8], [-5.84, 1.12, 14.64], [-7.77, 2.23, 16.07], [-5.87, 1.12, 16.88], [-7.77, 0.02, 17.69], [-7.77, 2.25, 18.57], [-5.71, 1.18, 19.11], [-3.88, 2.25, 6.97], [-1.94, 1.13, 7.71], [-3.88, 0.01, 8.38], [-3.88, 2.25, 9.25], [-1.94, 1.13, 10.05], [-3.88, 2.24, 11.48], [-1.94, 1.12, 12.32], [-3.88, 0.0, 13.06], [-3.88, 2.24, 13.8], [-1.94, 1.11, 14.63], [-3.89, 2.25, 16.01], [-1.93, 1.12, 16.85], [-3.9, 0.0, 17.55], [-3.87, 2.27, 18.25], [-2.06, 1.2, 19.1], [-5.83, 5.61, 6.97], [-3.88, 4.49, 7.71], [-5.83, 3.37, 8.38], [-5.83, 5.61, 9.25], [-3.88, 4.49, 10.05], [-5.83, 5.61, 11.48], [-3.88, 4.48, 12.32], [-5.83, 3.36, 13.06], [-5.83, 5.61, 13.8], [-3.88, 4.5, 14.64], [-5.81, 5.61, 16.06], [-3.89, 4.54, 16.88], [-5.84, 3.37, 17.62], [-5.82, 5.59, 18.54], [-3.83, 4.41, 19.13], [-7.77, -4.48, 6.97], [-7.77, 4.49, 7.71], [-7.77, -6.72, 8.38], [-7.77, -4.48, 9.25], [-7.77, 4.49, 10.05], [-7.77, -4.48, 11.48], [-7.77, 4.48, 12.32], [0.0, 0.0, 13.06], [-7.77, -4.48, 13.8], [-7.76, 4.48, 14.65], [-7.77, -4.5, 16.04], [-7.76, 4.48, 16.9], [-1.95, 10.08, 17.64], [-7.79, -4.5, 18.37], [-7.83, 4.51, 19.14], [-1.94, 5.61, 6.97], [-7.77, -2.24, 7.71], [-1.94, 3.37, 8.38], [-1.94, 5.61, 9.25], [-7.77, -2.24, 10.05], [-1.94, 5.61, 11.48], [-7.77, -2.24, 12.32], [-1.94, 3.36, 13.06], [-1.94, 5.61, 13.8], [-7.77, -2.24, 14.64], [-1.94, 5.63, 16.07], [-7.78, -2.21, 16.89], [-1.93, 3.39, 17.58], [-1.91, 5.59, 18.54], [-7.68, -2.32, 19.12], [-1.94, -1.12, 6.97], [-1.94, 7.85, 7.71], [-3.88, 6.73, 8.38], [-1.94, -1.12, 9.25], [-1.94, 7.85, 10.05], [-1.94, -1.12, 11.48], [-1.94, 7.85, 12.32], [-3.88, 6.73, 13.06], [-1.94, -1.12, 13.8], [-1.94, 7.85, 14.66], [-1.93, -1.13, 16.06], [-1.94, 7.85, 16.93], [-3.88, 6.73, 17.68], [-2.0, -1.1, 18.43], [-2.03, 7.9, 19.17], [-0.81, 3.84, 31.42], [-7.12, 1.32, 31.43], [-1.3, 6.37, 31.42], [-6.64, -1.2, 31.51], [-8.58, 1.04, 29.34], [-6.16, 0.19, 29.35], [-8.09, -1.48, 29.35], [-2.75, 6.07, 29.36], [-0.81, 3.84, 27.28], [-7.12, 1.32, 27.28], [-1.3, 6.36, 27.27], [-6.64, -1.2, 27.27], [-8.57, 1.01, 25.19], [-6.17, 0.2, 25.18], [-8.1, -1.49, 25.18], [-2.77, 6.08, 25.18], [-0.83, 3.79, 23.06], [-7.12, 1.31, 23.09], [-1.3, 6.35, 23.11], [-6.63, -1.22, 23.15], [-8.48, 1.04, 21.04], [-6.1, 0.13, 21.08], [-8.12, -1.47, 21.13], [-2.72, 6.08, 20.95], [-7.61, 3.84, 31.42], [-4.21, -2.04, 31.43], [-6.15, -3.72, 31.42], [-5.67, 5.53, 31.51], [-5.67, -2.33, 29.34], [-5.19, 6.91, 29.35], [-7.12, 5.25, 29.35], [-7.61, -4.02, 29.36], [-7.61, 3.84, 27.28], [-4.2, -2.05, 27.28], [-6.15, -3.73, 27.27], [-5.67, 5.53, 27.27], [-5.66, -2.35, 25.19], [-5.18, 6.94, 25.19], [-7.15, 5.24, 25.18], [-7.61, -4.01, 25.18], [-7.61, 3.83, 23.07], [-4.24, -2.04, 23.06], [-6.15, -3.71, 23.04], [-5.67, 5.53, 23.22], [-5.69, -2.27, 20.85], [-5.17, 6.9, 21.06], [-7.02, 5.31, 21.09], [-7.56, -4.12, 20.93], [-3.72, 7.21, 31.42], [-0.32, 1.32, 31.43], [-2.27, -0.36, 31.42], [-1.78, 8.89, 31.51], [-1.79, 1.04, 29.34], [-9.07, 3.55, 29.35], [-3.23, 8.61, 29.35], [-3.72, -0.65, 29.36], [-3.72, 7.2, 27.28], [-0.32, 1.32, 27.28], [-2.27, -0.37, 27.27], [-1.79, 8.89, 27.27], [-1.78, 1.02, 25.18], [-9.08, 3.55, 25.18], [-3.24, 8.59, 25.21], [-3.75, -0.64, 25.18], [-3.73, 7.18, 23.07], [-0.26, 1.3, 23.13], [-2.26, -0.43, 23.16], [-1.79, 8.87, 23.11], [-1.73, 1.03, 21.28], [-9.05, 3.47, 20.9], [-3.27, 8.62, 21.0], [-3.65, -0.58, 21.0], [-4.69, 0.48, 31.42], [-3.24, 4.69, 31.43], [-5.18, 3.01, 31.42], [-2.75, 2.16, 31.51], [-4.7, 4.4, 29.34], [-2.27, 3.55, 29.35], [-4.2, 1.88, 29.35], [-6.63, 2.71, 29.36], [-4.7, 0.48, 27.28], [-3.23, 4.68, 27.28], [-5.18, 3.0, 27.27], [-2.76, 2.16, 27.27], [-4.69, 4.37, 25.19], [-2.27, 3.56, 25.19], [-4.23, 1.87, 25.19], [-6.64, 2.72, 25.17], [-4.67, 0.5, 23.07], [-3.2, 4.68, 23.1], [-5.19, 2.97, 23.06], [-2.79, 2.18, 23.14], [-4.73, 4.45, 21.17], [-2.27, 3.57, 20.88], [-4.15, 1.94, 20.82], [-6.63, 2.73, 20.95]], "largest_force_eV_per_A": 0.026}, "run_times": ["structure search with the learned potential PET-MAD and D3 (201 atoms): 353 s on 16 vCPUs (AMD EPYC).", "r²SCAN+rVV10 relaxation of a slab in our DFT code, 3 runs (96 to 201 atoms): 48 to 619 s each on 16 vCPUs (AMD EPYC).", "r²SCAN+rVV10 single point of a slab in our DFT code, 3 runs (96 to 201 atoms): 78 to 718 s each on 16 vCPUs (AMD EPYC, Intel Xeon)."]}